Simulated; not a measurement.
{"formula": "Pr3OsO7", "space_group": "Cmcm", "property": "orbital make-up of the electronic states", "method": {"name": "r²SCAN, with Löwdin's projections of the states", "program": "our DFT code", "known_error": "In our tests on 61 crystals, our DFT code and VASP agreed within 0.05 eV on a centre and 1 point on a share nine times in ten, but another choice of orbitals often changes a share by 10 to 60% of itself, and typically moves a centre by 0.1 eV, or by 0.3 for an early metal's d and 0.7 for a metal's p."}, "notes": ["Our DFT code projects the states on free atoms' orbitals, made orthogonal by Löwdin's method, and our own script averages over energy, so counts and shares are approximate.", "A shell's centre is the mean energy of the middle 80% of its filled states, over all its element's atoms, and its marks are the means around their 10% and 90% points. Its count includes its share of the bonds, so a formally empty shell has one too.", "What a shell has below the lowest energy that is counted, as in the 2s bands of N, O and F, is left out, so its count can be short.", "Energies are from the valence-band top, and states are counted down to −12 eV. A shell may have gaps between its marks, so its centre is a mean and needn't be a level. Weight in a distant band can pull a mark far out, and the centre too.", "The shares of the highest filled and the lowest empty state are means over any states that are degenerate with them. Those within 0.3 eV can differ, since a flatter band nearby can outweigh that state.", "The rest of the states lies in shells that aren't named, such as most elements' outer s, or in no orbital, as between the atoms. Most metals' empty p shells aren't projected on, so their neighbours' counts and shares take in part of that weight.", "The d shell of Pr is wide enough to take in part of the neighbours' states, so its weight in the filled states can be too high.", "These states are calculated without spin–orbit coupling, which would split Os 5d.", "The remaining notes are on the crystal's structure and ground state.", "Pr is calculated as trivalent, with its 4f electrons held in the core, so their moment and levels are left out. Its PAW file is pslibrary's, regenerated with an added f projector that was set by agreement with VASP.", "Pr's filled 4f level can really lie above the anions' bands, and narrow the gap greatly.", "With spin–orbit coupling a gap in r²SCAN is usually too narrow, so it needn't be nearer the real one than the gap without.", "The ground state's values with spin–orbit coupling are our DFT code's without it, plus the changes that VASP finds in r²SCAN, since our DFT code can't add it with our PAW files that hold 4f electrons in the core.", "The magnetic orders were compared without spin–orbit coupling, which is strong on Os, and can change which is lowest.", "r²SCAN can choose the wrong magnetic order, or give one to a crystal that really has none."], "caution": "The crystal's structure or ground state is in some doubt; see the notes after the results.", "structure": {"cell": {"a": 11.078, "b": 7.501, "c": 7.592}, "sites": [["Pr", "4a", 0, 0, 0], ["Pr", "8g", 0.2229, 0.3078, 0.25], ["Os", "4b", 0, 0.5, 0], ["O", "4c", 0, 0.4271, 0.25], ["O", "8g", 0.1313, 0.0282, 0.25], ["O", "16h", 0.124, 0.3157, 0.5381]], "relaxed_in": "r²SCAN", "starting_structure": "a calculated one from the Materials Project"}, "values": {"filled_shells": {"Pr 5d": {"electrons_per_atom": 1.2, "centre_eV": -3.28, "lower_mark_eV": -5.4, "upper_mark_eV": -1.7}, "Os 5d": {"electrons_per_atom": 5.3, "centre_eV": -4.21, "lower_mark_eV": -6.6, "upper_mark_eV": -0.2}, "O 2p": {"electrons_per_atom": 4.9, "centre_eV": -3.01, "lower_mark_eV": -5.6, "upper_mark_eV": -1.4}}, "shares_within_0.3_eV_of_the_valence_band_top_percent": {"O 2p": 48, "Os 5d": 45, "Pr 5d": 4, "the rest": 3}, "shares_within_0.3_eV_of_the_conduction_band_bottom_percent": {"Os 5d": 65, "O 2p": 25, "Pr 5d": 6, "the rest": 4}, "shares_of_the_highest_filled_state_percent": {"O 2p": 48, "Os 5d": 45, "Pr 5d": 3, "the rest": 4}, "shares_of_the_lowest_empty_state_percent": {"Os 5d": 66, "O 2p": 19, "Pr 5d": 9, "the rest": 5}}, "ground_state": {"method": "r²SCAN", "program": "our DFT code", "energy_above_hull_meV_per_atom": 0, "magnetic_order_without_4f_moments": "antiferromagnetic"}, "notes_on_the_results": {"notes": ["The remaining notes are on the crystal's structure and ground state.", "The ground state's band edges weren't searched for again with spin–orbit coupling, so its gap with that may be too wide.", "Without a U, the gap in r²SCAN of a compound with moments on an open d shell can be several times too narrow."]}, "run_times": {"this_property": ["Our DFT code, r²SCAN single point with density of states (44 atoms, 48 k-points, 360-point k-mesh for the density of states, spin-polarised): 3.9 min on 16 vCPUs (AMD EPYC)."]}}